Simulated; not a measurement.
{"formula": "Sb2TeSe2", "space_group": "R3m", "property": "dielectric response", "method": {"name": "r²SCAN perturbation theory for the field, and r²SCAN+rVV10 finite displacements for the vibrations, at 0 K", "program": "dft", "known_error": "In our tests against measurements, in r²SCAN, electronic permittivities of main-group and closed-shell compounds were typically 4% too high (65 crystals), and static ones over 40 were from 6 to 130% too high, the largest worst (8, mostly measured at room temperature)."}, "notes": ["In our tests on crystals that have gaps under 1.5 eV and no Pb or Bi, the electronic permittivity was up to 40% off.", "The indices and the reflectance, at normal incidence, hold well below the gap and above the vibrations, and the polarisability is by Clausius and Mossotti's relation. A single permittivity is a mean over directions, and the single index and the reflectance follow from the mean electronic permittivity. The principal indices are listed lowest first, and the birefringence is their spread.", "Tensors have x along a and y in the plane of a and b, and a Born tensor is that of the atom at its site's listed position, with a row for each direction of the field. An element's sites are numbered in the structure's order.", "The listed frequencies are harmonic, at Γ and transverse, with each degenerate set given once. Stability away from Γ wasn't calculated.", "The static permittivity is for a cell that keeps its shape, so it leaves out any part from a piezoelectric strain.", "The remaining notes are on the crystal's structure and ground state.", "The ground state's two gaps alone don't show whether spin–orbit coupling has inverted the bands.", "Without spin–orbit coupling, a narrow gap in r²SCAN+rVV10 of a compound of Sb, Te, Hg or Tl can be too wide as well as too narrow.", "With spin–orbit coupling a gap in r²SCAN+rVV10 is usually too narrow, unless the bands are inverted, so it needn't be nearer the real one than the gap without."], "caution": "Some of these results are doubtful; see the notes after them.", "structure": {"cell": {"a": 4.116, "c": 29.681}, "sites": [["Sb", "3a", 0, 0, 0], ["Sb", "3a", 0, 0, 0.2097], ["Te", "3a", 0, 0, 0.3928], ["Se", "3a", 0, 0, 0.6041], ["Se", "3a", 0, 0, 0.8258]], "relaxed_in": "r²SCAN+rVV10", "starting_structure": "a calculated one from the Materials Project"}, "values": {"static_permittivity": 128, "electronic_permittivity": 25.9, "ionic_permittivity": 102, "refractive_index": 5.09, "principal_refractive_indices": [4.081, 5.522, 5.522], "birefringence": 1.44, "reflectance_below_the_gap": 0.451, "electronic_polarisability_Å3_per_formula_unit": 30.9, "static_permittivity_tensor": [[181, 0, 0], [0, 181, 0], [0, 0, 20.6]], "electronic_permittivity_tensor": [[30.5, 0, 0], [0, 30.5, 0], [0, 0, 16.7]], "born_charges_e": [{"site": "Sb1", "mean": 5.22, "tensor": [[6.54, 0, 0], [0, 6.54, 0], [0, 0, 2.59]]}, {"site": "Sb2", "mean": 6.54, "tensor": [[8.59, 0, 0], [0, 8.59, 0], [0, 0, 2.44]]}, {"site": "Te", "mean": -2.4, "tensor": [[-3.42, 0, 0], [0, -3.42, 0], [0, 0, -0.35]]}, {"site": "Se1", "mean": -5.02, "tensor": [[-5.85, 0, 0], [0, -5.85, 0], [0, 0, -3.35]]}, {"site": "Se2", "mean": -4.35, "tensor": [[-5.86, 0, 0], [0, -5.86, 0], [0, 0, -1.33]]}], "infrared_active_frequencies_cm-1": [45, 68, 77, 122, 133, 144, 177, 195], "permittivity_that_each_adds": [11.2, 89.3, 0.2, 0.01, 0.0, 0.5, 0.6, 0.0], "other_optical_frequencies_cm-1": [], "highest_polar_longitudinal_frequency_cm-1": 195}, "ground_state": {"method": "r²SCAN+rVV10", "program": "dft", "energy_above_hull_meV_per_atom": 9, "magnetic_order": "none"}, "notes_on_the_results": {"notes": ["Of the 102 that the ions add to the mean permittivity, 89.3 comes from the vibration at 68 cm⁻¹ (kinetic energy 54% Se and 45% Sb) and 11.2 from that at 45 cm⁻¹ (72% Sb and 22% Te). The polar vibrations' mean frequency, weighted by what each adds and taken over inverse squares, is 64 cm⁻¹.", "The lowest optical vibration's kinetic energy is 72% Sb and 22% Te, and the highest one's 56% Sb, 24% Se and 20% Te.", "Spin–orbit coupling more than halves the gap in r²SCAN+rVV10, so these values, which leave it out, may be far off.", "The remaining notes are on the crystal's structure and ground state.", "Learned potentials relaxed some other structures of this formula and put them higher, and DFT didn't calculate them, so one may still be lower."]}, "run_times": {"this_property": ["r²SCAN+rVV10 finite-difference Γ-point phonons with their ground state (5 atoms, 338 k-points): 3.0 min on 16 vCPUs (Intel Xeon).", "r²SCAN DFPT permittivity and Born charges with their ground state (5 atoms, 338 k-points, 2,704-point k-mesh for the field's response in a reduced basis): 11 min on 16 vCPUs (AMD EPYC).", "Together these used 3.6 vCPU-hours."]}}